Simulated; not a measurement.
{"material": "amorphous Ge₃₁Se₅₃Te₁₆", "nominal_atomic_percent": {"Ge": 31.0, "Se": 53.0, "Te": 16.0}, "how_its_cells_were_made": "A learned potential (a NEP) cooled 6 melts of about 100 atoms (starting temperature 1200 K) at 0.7 K/ps, under 0.3 GPa, and another, PET-MAD, annealed them. VASP, in r²SCAN+rVV10 without spin, then relaxed each glass's atoms and volume at 0 K. The melts were cooled under a load, which was chosen to bring six trial glasses near their measured densities. So fast a quench leaves more disorder than a real glass has, and the composition may really crystallise or unmix.", "cell": "Number 3 of 6. One cell's values scatter about the glass's.", "atoms_in_the_cell": {"Ge": 31, "Se": 53, "Te": 16}, "structure": {"method": "A learned potential's quench, last relaxed in r²SCAN+rVV10 by our DFT code.", "cubic_cell_side_angstrom": 14.579, "positions_angstrom": {"Ge": [[10.23, 12.3, 13.1], [8.95, 8.8, 14.5], [10.85, 7.9, 6.37], [5.49, 5.49, 7.73], [9.97, 3.53, 4.06], [7.05, 14.06, 8.74], [9.13, 1.84, 7.24], [5.84, 14.38, 2.78], [1.21, 6.76, 0.4], [1.63, 14.38, 11.38], [4.24, 11.13, 3.33], [1.15, 3.24, 12.63], [11.33, 10.85, 5.88], [8.22, 13.47, 5.53], [3.49, 3.43, 9.9], [13.76, 13.08, 12.72], [9.39, 7.09, 3.15], [13.04, 12.54, 6.43], [2.31, 4.88, 6.62], [12.97, 5.24, 11.27], [5.08, 11.47, 10.2], [5.61, 8.52, 9.7], [2.95, 7.75, 3.78], [8.68, 6.29, 14.52], [9.55, 0.63, 10.93], [2.5, 14.54, 2.05], [3.79, 6.33, 12.5], [13.7, 5.92, 8.01], [14.17, 12.35, 9.28], [9.83, 4.08, 12.73], [7.2, 11.31, 12.79]], "Se": [[4.82, 12.09, 12.45], [6.77, 9.64, 0.01], [1.5, 13.02, 13.39], [14.47, 10.91, 7.43], [2.31, 12.13, 2.26], [10.62, 4.9, 0.22], [10.32, 9.87, 12.82], [12.71, 13.96, 8.3], [7.23, 0.23, 10.98], [4.9, 13.15, 8.52], [7.61, 4.94, 12.85], [10.25, 2.21, 9.29], [7.46, 6.27, 2.04], [3.6, 9.75, 9.39], [10.28, 1.76, 12.91], [4.63, 0.05, 4.82], [0.14, 7.75, 9.0], [8.04, 3.18, 2.6], [4.0, 10.86, 5.7], [0.88, 7.19, 2.71], [5.69, 7.56, 11.86], [13.95, 7.43, 11.37], [8.97, 4.02, 6.3], [10.63, 5.5, 11.02], [12.37, 8.92, 4.86], [6.84, 1.31, 7.24], [13.51, 4.15, 13.29], [13.82, 4.01, 9.42], [11.4, 5.88, 7.48], [11.15, 5.51, 3.44], [5.74, 4.1, 9.68], [8.74, 12.69, 7.89], [6.87, 7.37, 8.06], [9.5, 11.45, 4.45], [13.95, 0.57, 11.47], [4.6, 4.72, 14.07], [8.38, 13.11, 14.23], [10.62, 13.07, 10.86], [4.53, 0.5, 0.92], [7.16, 10.27, 9.94], [2.15, 5.19, 11.05], [2.52, 2.8, 7.78], [8.69, 7.65, 5.34], [6.32, 12.04, 2.64], [3.37, 6.56, 7.85], [10.3, 8.88, 1.91], [10.34, 0.31, 5.85], [1.83, 13.13, 9.41], [0.14, 5.41, 5.91], [4.54, 8.9, 2.45], [2.66, 8.06, 13.66], [11.97, 13.48, 14.3], [10.51, 9.74, 7.83]], "Te": [[12.0, 1.76, 4.11], [1.97, 9.37, 5.56], [3.56, 5.05, 4.26], [2.57, 1.48, 4.17], [3.75, 1.35, 11.48], [14.04, 9.99, 0.22], [6.11, 4.44, 5.37], [14.46, 2.84, 2.65], [0.43, 0.9, 0.73], [8.27, 0.64, 2.38], [13.47, 10.92, 11.33], [13.54, 11.64, 2.74], [14.11, 13.91, 4.6], [10.93, 12.4, 2.3], [13.31, 7.37, 14.36], [2.25, 4.24, 0.41]]}}, "density": {"method": "The volume that VASP's r²SCAN+rVV10 gave after the learned potential's quench.", "known_error": "It was about 4% under the measured density in 32 chalcogenide glasses and films.", "g_per_cm3": 4.54}, "thermal_conductivity": {"method": "Calculated by the harmonic theory of Allen and Feldman, in r²SCAN+rVV10 without spin, by our plane-wave PAW DFT code. That relaxed the cell's atoms again at its volume, to 0.003 eV/Å, and found its force constants by perturbation theory, at 300 eV and Γ. They were interpolated to 4×4×4 wavevectors, with the long-ranged forces of the Born charges. A mode's diffusivity sums its couplings to the others by the heat flux, and we gave that sum's delta function a Gaussian's standard deviation of 0.37 meV, which is four spacings of the lower half of the modes. The modes have Bose–Einstein statistics, and the structure is frozen at every temperature. Anharmonicity, the long free paths of sound waves, any electrons' heat and a film's interfaces are left out.", "known_error": "It usually reads low, and it failed its check on changes. For about 35 chalcogenide glasses and films at room temperature, it gave a median of about 0.75 of the measured value, and 0.6 to 1.15 for eight in ten. Most bulk selenides read about 0.7, as did Ge₂Sb₂Te₅, the best-measured film, while one laboratory's films and two Te-rich glasses mostly read high. It followed the changes among bulk Ge–Ga–Se glasses, but among like tellurides it did worse than assuming none. Other temperatures are unchecked, and many such glasses soften or crystallise below 600 K.", "at_300_k_w_per_m_k": 0.15, "along_x_y_and_z_at_300_k_w_per_m_k": [0.132, 0.159, 0.16], "by_temperature_w_per_m_k": {"100 K": 0.135, "150 K": 0.143, "200 K": 0.147, "250 K": 0.149, "300 K": 0.15, "400 K": 0.151, "500 K": 0.152, "600 K": 0.152}}, "dielectric_response": {"method": "Perturbation theory in r²SCAN+rVV10 by our DFT code, on one shifted k-point, with the ions' part from the harmonic modes at Γ. One soft mode can dominate that part in a cell.", "known_error": "These weren't checked against measurements, and defect levels in a quenched cell's gap can inflate them. In 99 chalcogenide cells the electronic constant was a median 6% above that of a method in VASP, and the static one 9%. In this cell, the program warned that the k-points may be too few for this response.", "electronic_dielectric_constant": 9.02, "static_dielectric_constant": 19.7, "mean_born_charges_e": {"Ge": 2.41, "Se": -1.41, "Te": -0.01}}, "run_times": ["r²SCAN+rVV10 relaxation, perturbation theory with a field and Allen–Feldman sums in our DFT code (100 atoms): 1,205 s on 16 vCPUs (AMD EPYC)."]}